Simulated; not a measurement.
{"formula": "ScCo2NiB", "space_group": "P4/mmm", "property": "magnetic moments under pressure", "method": {"name": "r²SCAN, from cells of slightly less and more volume with the shape and atoms relaxed, at 0 K", "program": "dft", "known_error": "In our tests of r²SCAN on three strongly magnetic metals, the net moment's fall with pressure was within 12% of the measured one in two of them, but three times too small in YFe₂, and in 29 crystals whose d ln m/d ln V was 1 or more, another meta-GGA found no magnetic order in half, and typically differed by a factor of two in the rest."}, "notes": ["The remaining notes are on the crystal's structure and ground state.", "r²SCAN puts the magnetic metals Cr, Fe and Co too low in energy beside many of their compounds, so one that has been made can seem unstable, most of all where that element is among its competing phases.", "r²SCAN can give a metal moments that are too large, or that the real one lacks, and can choose the wrong order."], "structure": {"cell": {"a": 3.866, "c": 3.881}, "sites": [["Sc", "1a", 0, 0, 0], ["Co", "2e", 0, 0.5, 0.5], ["Ni", "1c", 0.5, 0.5, 0], ["B", "1d", 0.5, 0.5, 0.5]], "relaxed_in": "r²SCAN", "starting_structure": "a calculated one from the Alexandria database"}, "values": {"log_moment_slope_with_log_volume": 3.22, "hydrostatic_bulk_modulus_GPa": 150}, "ground_state": {"method": "r²SCAN", "program": "dft", "energy_above_hull_meV_per_atom": 86, "magnetic_order": "antiferromagnetic"}, "notes_on_the_results": {"notes": ["With 2% less and more volume (steps of 0.02 in ln V), and the shape and atoms relaxed, in the same magnetic order, the pressure changes by +3.08 and −2.92 GPa, which is a bulk modulus of 150 GPa. Each 1% of volume changes a by 0.33% and c by 0.34%.", "The integral of the spin density's size, which is 0.62 μB per atom, changes by −6.96% when squeezed and by +5.91% when stretched, so d ln m/d ln V is 3.22."]}, "run_times": {"this_property": ["r²SCAN relaxation in a fixed cell, 5 runs (5 atoms, 1,458 k-points, spin-polarised, 1 step): 8 to 17 s each on 16 vCPUs, summing to 62 s."]}}